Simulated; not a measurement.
{"formula": "Rb3TlW2S8", "space_group": "P-3m1", "property": "electric field gradients and quadrupole couplings", "method": {"name": "r²SCAN+rVV10", "program": "dft", "known_error": "In our tests on 74 crystals, 83 quadrupole couplings of various elements lay typically 10% from the measured ones, and within 25% four times in five, though small ones can be far off."}, "notes": ["The gradients are for atoms at rest. Vzz is the tensor's principal value of largest size. A coupling is the size of eQVzz/h, for the isotope's tabulated quadrupole moment Q (Stone, IAEA, INDC(NDS)-0833, 2021). A site's number counts its element's sites in the structure's order.", "Spin–orbit coupling is left out, which can move the gradients at and beside Tl and W. In our tests it moved some heavy elements' by next to nothing, and Bi's in Bi₂Se₃ by over half.", "We haven't compared a gradient at Tl and W with measurement, so the known error doesn't cover it.", "The remaining notes are on the crystal's structure and ground state.", "The gap in r²SCAN+rVV10 is typically 20 to 30% too narrow, by our tests.", "With spin–orbit coupling a gap in r²SCAN+rVV10 is usually too narrow, so it needn't be nearer the real one than the gap without."], "values": {"sites": {"Rb1": {"Vzz_1e21_V_per_m2": -3.4, "asymmetry": 0.0, "Vzz_axis": "along c", "isotope": "87Rb", "quadrupole_coupling_size_MHz": 11.0, "highest_NQR_line_MHz": 5.48}, "Rb2": {"Vzz_1e21_V_per_m2": -0.78, "asymmetry": 0.0, "Vzz_axis": "along c (towards a neighbouring S)", "isotope": "87Rb", "quadrupole_coupling_size_MHz": 2.53, "highest_NQR_line_MHz": 1.26}, "Tl": {"Vzz_1e21_V_per_m2": -5.3, "asymmetry": 0.0}, "W": {"Vzz_1e21_V_per_m2": -5.37, "asymmetry": 0.0}, "S1": {"Vzz_1e21_V_per_m2": -0.69, "asymmetry": 0.0, "isotope": "33S", "quadrupole_coupling_size_MHz": 1.15, "highest_NQR_line_MHz": 0.577}, "S2": {"Vzz_1e21_V_per_m2": 2.52, "asymmetry": 0.59, "isotope": "33S", "quadrupole_coupling_size_MHz": 4.22, "highest_NQR_line_MHz": 2.23}}}, "structure": {"cell": {"a": 7.247, "c": 9.677}, "sites": [["Rb", "1a", 0, 0, 0], ["Rb", "2d", "1/3", "2/3", 0.3589], ["Tl", "1b", 0, 0, 0.5], ["W", "2d", "1/3", "2/3", 0.7971], ["S", "2d", "1/3", "2/3", 1.0204], ["S", "6i", 0.169, 0.831, 0.7184]], "relaxed_in": "r²SCAN+rVV10", "starting_structure": "a calculated one from the Alexandria database"}, "ground_state": {"method": "r²SCAN+rVV10", "program": "dft", "energy_above_hull_meV_per_atom": 72, "magnetic_order": "none"}, "run_times": {"this_property": ["r²SCAN+rVV10 single point with electric field gradients (14 atoms, 100 k-points): 23 s on 4 vCPUs (Intel Xeon)."]}}